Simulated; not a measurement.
{"material": "amorphous Hf₅₇Al₃₁Si₆Ti₆ oxide", "nominal_atomic_percent": {"Al": 10.9, "Hf": 20.04, "O": 64.85, "Si": 2.11, "Ti": 2.11}, "how_its_cells_were_made": "The learned potential PET-MAD-S 1.6 cooled 6 melts of about 100 atoms (starting temperature 4100 to 4400 K) at 91 to 98 K/ps, with its pressure corrected to DFT's, to 45% of their starting temperature, and then to 300 K in a few ps. VASP, in r²SCAN+rVV10 without spin, then relaxed each glass's atoms and volume at 0 K. Springs kept the hot anions from pairing. So fast a quench leaves more disorder than a real glass has, and the composition may really crystallise or unmix.", "cells": 6, "density": {"method": "The volume that VASP's r²SCAN+rVV10 gave after the learned potential's quench.", "known_error": "It was 4% from the measured density (root mean square) in 45 oxide glasses and dense films.", "g_per_cm3": 7.15}, "thermal_conductivity": {"method": "Calculated by the harmonic theory of Allen and Feldman, in r²SCAN+rVV10 without spin, by our plane-wave PAW DFT code. That relaxed each cell's atoms again at its volume, to 0.003 eV/Å, and found its force constants by perturbation theory, at 500 eV and Γ. They were interpolated to 4×4×4 wavevectors, with the long-ranged forces of the Born charges. A mode's diffusivity sums its couplings to the others by the heat flux, and we gave that sum's delta function a Gaussian's standard deviation of 1.3 meV, which is four spacings of the lower half of the modes. The modes have Bose–Einstein statistics, and the structure is frozen at every temperature. Anharmonicity, the long free paths of sound waves, any electrons' heat and a film's interfaces are left out.", "known_error": "It usually reads low, and it failed its check on films. For about 55 bulk oxide glasses at room temperature, it gave a median 0.8 of the measured value, and 0.65 to 1.1 for eight in ten. About a quarter of those were measured as diffusivities, which we multiplied by our own heat capacities. For 19 oxide and nitride films the median was 0.8 too, but that range was 0.5 to 1.6, and it predicted the changes between one laboratory's films no better than assuming none. In–Zn and In–Ga–Zn oxides read 0.45 to 0.75, and no oxide of Hf or Zr could be checked. Other temperatures are nearly unchecked, and the cold values can be much lower still, as Si₃N₄'s was at 100 K.", "numerical_tests": "In tests on three to fourteen oxide cells each, other k-points, a higher cutoff or HSE06 moved the value at 300 K by under 2%. Twice the atoms moved Al₂O₃'s by 2%, and SiO₂'s by −1 ± 8%. VASP's force constants, with our own sum, agreed within 3% in two cells.", "at_300_k_w_per_m_k": 0.856, "its_standard_error_over_the_cells": 0.02, "by_cell_at_300_k_w_per_m_k": {"1": 0.86, "2": 0.871, "3": 0.834, "4": 0.946, "5": 0.82, "6": 0.803}, "thermal_diffusivity_at_300_k_mm2_per_s": 0.341, "by_temperature_w_per_m_k": {"100 K": 0.373, "150 K": 0.543, "200 K": 0.679, "250 K": 0.781, "300 K": 0.856, "400 K": 0.952, "500 K": 1.01, "600 K": 1.04}}, "minimum_thermal_conductivity": {"method": "Cahill and Pohl's formula, for comparison, with the speeds of sound from Voigt's averages of VASP's r²SCAN+rVV10 elastic constants. For those a learned potential proposed how the ions follow a strain.", "known_error": "For about 75 oxides and nitrides, the value at 300 K was a median 1.0 times the measured one, and 0.7 to 1.6 for eight in ten. Such cells' Young's moduli average about a fifth under the measured ones, so the speeds are probably a tenth low.", "longitudinal_and_transverse_speeds_km_per_s": [5.29, 2.85], "at_300_k_w_per_m_k": 1.0, "at_high_temperature_w_per_m_k": 1.2}, "thermodynamics": {"method": "Our harmonic sums over the same r²SCAN+rVV10 modes of our DFT code, at constant volume.", "known_error": "They weren't checked against measurements. They leave out anharmonicity, expansion, the glass transition and the configurational entropy.", "heat_capacity_j_per_g_k": {"100 K": 0.132, "150 K": 0.206, "200 K": 0.267, "250 K": 0.315, "300 K": 0.351, "400 K": 0.399, "500 K": 0.427, "600 K": 0.445}, "vibrational_entropy_at_300_k_j_per_k_and_mole_of_atoms": 17.6, "zero_point_energy_mev_per_atom": 76.9}, "vibrations": {"method": "Our sums over the same harmonic r²SCAN+rVV10 modes and Allen–Feldman diffusivities of our DFT code, with the cells pooled. A participation ratio is 1 where all atoms share a mode's energy equally.", "known_error": "They weren't checked against measurements. In four cells of various glasses, VASP's wavenumbers agreed within about 5 cm⁻¹ (root mean square). So small a cell describes the lowest band poorly, and overstates a localised mode's participation ratio.", "columns": ["per cent of the modes", "their mean diffusivity in mm²/s", "per cent of the conductivity at 300 K", "their mean participation ratio at Γ", "per cent of the infrared intensity at Γ, by the Born charges of every cell"], "by_wavenumber_per_cm": {"0 to 100": [7.5, 0.554, 16.9, 0.18, 0.7], "100 to 200": [15.7, 0.348, 21.6, 0.27, 4.2], "200 to 300": [14.5, 0.318, 16.8, 0.4, 12.1], "300 to 400": [13.8, 0.337, 15.3, 0.39, 18.3], "400 to 500": [13.5, 0.316, 12.1, 0.37, 17.6], "500 to 600": [12.1, 0.289, 8.4, 0.33, 18.9], "600 to 700": [8.3, 0.289, 4.7, 0.29, 11.5], "700 to 800": [7.3, 0.26, 3.0, 0.24, 6.8], "800 to 900": [4.7, 0.191, 1.1, 0.14, 5.4], "900 to 1000": [1.9, 0.086, 0.2, 0.06, 2.9], "1000 to 1100": [0.5, 0.082, 0.0, 0.03, 1.4], "1100 to 1200": [0.1, 0.03, 0.0, 0.02, 0.3]}}, "dielectric_response": {"method": "Perturbation theory in r²SCAN+rVV10 by our DFT code, on a shifted 2×2×2 mesh, with the ions' part from the harmonic modes at Γ. One soft mode can dominate that part in a cell, so these are medians over every cell.", "known_error": "These weren't themselves checked against measurements. In 356 oxide cells both constants were a median 2% above those of a method in VASP, whose static constant erred by about 25% against measured oxides. That one was 1.6 to 1.8 times too high for five of nine films with much La or Zr, and only 0.4 to 0.6 of the four highest measured constants, those of Nb₂O₅, SrTa₂O₆, LaLuO₃ and a bismuth borate.", "electronic_dielectric_constant": 3.9, "static_dielectric_constant": 16.0, "mean_born_charges_e": {"Al": 3.02, "Hf": 4.87, "O": -2.28, "Si": 3.52, "Ti": 4.58}}, "run_times": ["r²SCAN+rVV10 relaxation, perturbation theory with a field and Allen–Feldman sums in our DFT code, 6 runs (97 to 102 atoms): 581 to 674 s each on 16 vCPUs (AMD EPYC)."]}